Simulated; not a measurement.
{"formula": "MgAl2O4", "space_group": "Fd-3m", "property": "sound speeds, the Debye temperature, and rough estimates of the thermal conductivity", "method": {"name": "Christoffel's equation for sound, starting from the crystal as relaxed in rVV10", "program": "VASP 6.6.1", "run_in": "rVV10", "by_quantity": ["Debye temperature, longitudinal speed of sound, transverse speed of sound: rVV10, from the elastic constants"], "in_general": "The elastic constants, from strained cells in the ground state's own method, give the speeds and the Debye temperature. Cahill's model gives the conductivity of a glass, and Slack's formula a rough one for the crystal, with no scattering calculated and the anharmonicity guessed from Poisson's ratio. In our test on 51 measured crystals, with r²SCAN's elastic constants, Slack's was typically off by a factor of 2.6, either way. The ground state's own program gives the stresses. Our own scripts fit the elastic constants to them, and apply the published formulas."}, "values": {"longitudinal_sound_speed_of_a_polycrystal_in_km/s": 9.5, "shear_sound_speed_of_a_polycrystal_in_km/s": 5.32, "Debye_mean_of_the_sound_speeds_in_km/s": 5.83, "highest_sound_speed_in_any_direction_in_km/s": 10.35, "lowest_sound_speed_in_any_direction_in_km/s": 4.04, "acoustic_impedance_of_a_polycrystal_in_MRayl": 32.8, "Debye_temperature_from_the_elastic_constants_in_K": 812, "least_lattice_thermal_conductivity_at_300_K_by_Cahill's_model_in_W/(m_K)": 1.62, "lattice_thermal_conductivity_at_300_K_by_Slack's_formula_in_W/(m_K)": 16.4}, "structure": {"origin_choice": 2, "cell": {"a": 8.184}, "sites": [["Mg", "8a", 0.125, 0.125, 0.125], ["Al", "16d", 0.5, 0.5, 0.5], ["O", "32e", 0.2634, 0.2634, 0.2634]], "relaxed_in": "rVV10", "starting_structure": "a measured one from the Crystallography Open Database"}, "notes_on_the_results": {"notes": ["Sound, from the elastic constants by VASP's rVV10: in a polycrystal 9.50 km/s lengthwise and 5.32 in shear, from a bulk modulus of 181 GPa, a shear modulus of 97.7 GPa and a density of 3.45 g/cm³. Its acoustic impedance is 32.8 MRayl.", "The three waves' speeds in km/s are 8.62, 6.40 and 6.40 along a. Over all directions they range from 4.04 to 10.35.", "Debye temperature: 812 K, from a mean speed of 5.83 km/s, which is over the single crystal's directions and weights the slowest waves most.", "Cahill's model gives 1.62 W/(m K) at 300 K for the conductivity that its lattice would have as a glass, which is roughly the least that it could have.", "Slack's formula gives 16 W/(m K) at 300 K, for 14 atoms in the primitive cell and a Grüneisen parameter of 1.61, which is only guessed from Poisson's ratio, 0.27. No scattering of phonons was calculated."]}, "run_times": {"this_calculation": ["The learned potential PET-OMat, finite-difference Hessian to precondition DFT's relaxation, 2 runs (14 atoms): 8 to 9 s each on 4 vCPUs (AMD EPYC).", "VASP, rVV10 relaxation in a fixed cell for the elastic constants, 2 runs (14 atoms, 5×5×5 k-mesh, 3 steps): 96 s to 2.2 min each on 16 vCPUs (AMD EPYC).", "Together these used 63 vCPU-minutes."]}}